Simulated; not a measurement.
{"formula": "Na3Tl3PuBr8", "space_group": "R-3m", "property": "magnetic ground state among collinear orders", "method": {"name": "r²SCAN+rVV10", "program": "dft", "known_error": "On compounds of Ce, Yb and the actinides in our tests, it told rightly whether a magnet has a net moment or is an antiferromagnet in 29 of 41, and gave moments to 30 of 43 that have no magnetic order."}, "notes": ["The moments are spins alone, and a site's is that within a sphere whose radius is about 0.4 of its atom's shortest bond.", "The values with spin–orbit coupling rest on a further run, with no atom moved and the spins started along c. All the others leave it out. A small change in an actinide's spin doesn't show that the coupling matters little.", "A partly filled 5f shell has several states in r²SCAN, and a calculation can end in one that is up to 0.1 eV per atom above the lowest, with another gap and another ranking of the magnetic orders. In our tests, r²SCAN's volumes for metals with moments on plutonium ran from 6% too small to 10% too large.", "The moments on plutonium are the spins alone, without the orbital moment, which opposes the spin and is usually as large or larger. The real moments on plutonium, and their order, may be quite different, and in many such metals they vanish. With five 5f electrons plutonium's real moment is about 1 μB at most, and with six it is zero, so a larger spin here doesn't mean a larger real moment.", "r²SCAN puts the filled 5f levels of plutonium too high and the empty ones too low, so the real gap may be much wider than r²SCAN's, as it was by 1.5 to 2 eV in our tests of three dioxides."], "caution": "Some of these results are doubtful; see the notes after them.", "structure": {"cell": {"a": 8.535, "c": 23.18}, "sites": [["Na", "9d", 0.5, 0, 0.5], ["Tl", "9e", 0.5, 0, 0], ["Pu", "3b", 0, 0, 0.5], ["Br", "6c", 0, 0, 0.2362], ["Br", "18h", 0.1685, 0.8315, 0.5714]], "relaxed_in": "r²SCAN+rVV10", "starting_structure": "a calculated one from the Alexandria database"}, "values": {"magnetic_order": "antiferromagnetic", "kind_of_order_is_decided_in_this_method": false, "net_moment_μB_per_formula_unit": 0.0, "site_moments_μB": {"Pu": [5.41, -5.41]}, "with_spin_orbit": {"sizes_of_spin_moments_μB": {"Pu": 5.18}}, "without_it_on_the_same_k_points": {"sizes_of_spin_moments_μB": {"Pu": 5.41}}, "list_of_orders": [{"order": "the ground state's order (spins opposed in 2/3 of the Pu–Pu pairs at 8.54 Å and 2/3 at 9.16 Å)", "energy_meV_per_magnetic_atom": -5.4}, {"order": "spins opposed in none of the Pu–Pu pairs at 8.54 Å and all at 9.16 Å", "energy_meV_per_magnetic_atom": -4.9}, {"order": "spins opposed in 2/3 of the Pu–Pu pairs at 8.54 Å and 1/3 at 9.16 Å", "energy_meV_per_magnetic_atom": -4.0}, {"order": "parallel spins", "energy_meV_per_magnetic_atom": 0}]}, "ground_state": {"method": "r²SCAN+rVV10", "program": "dft", "energy_above_hull_meV_per_atom": 87}, "notes_on_the_results": {"notes": ["By their coarse meshes of k-points, the list's energies can be several meV off.", "The magnetic order is undecided, since the lowest states are too close to rank with confidence. One of them has a net moment of 5.9 μB per formula unit, and the values are for another. Spins are opposed in 2/3 of the Pu–Pu pairs at 8.54 Å and in 2/3 at 9.16 Å. The spins form alternating (012) layers, 6.2 Å apart. With its spins parallel, the net moment is 5.86 μB per formula unit, which counts the spin outside the spheres too.", "This is the lowest state found from six collinear starts. The list's distances and energies, per Pu, are from rougher runs with fewer k-points, on the structure relaxed from parallel spins. With the full k-points, and relaxed only where that promised a gain, this state lies 1.7 meV per Pu below parallel spins. Relaxing this order promised next to no gain, so its structure is the one to which the parallel start relaxed."]}}